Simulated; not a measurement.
{"material": "amorphous HfSiO₄ on monolayer WSe₂", "family": "amorphous insulators on monolayer channels", "design": {"channel": "WSe2", "host": "Hf", "guest": "Si", "share": 0.5, "nitrogen": 0}, "what": "one periodic stack of amorphous HfSiO₄ and monolayer WSe₂, with two interfaces", "formula": "Hf21W12H8O88Se24Si21", "method": "A stack is periodic, with one perfect trigonal prismatic sheet of 12 formula units between the two faces of a film of the insulator. The film was melted and quenched alone by the learned potential PET-MAD, with every mass set to 25 u, and four hydrogens on each face, which extra anions balance (two H₂O in an oxide). Restraints kept it within 21 Å, the anions apart, and each hydrogen on an anion near its face. That potential, with D3's dispersion, laid the sheet on the film and set the stack's height. Then r²SCAN+rVV10 relaxed its atoms for up to about eight steps at Γ, and r²SCAN at one other k-point lined up the sheet and the film's middle by the potentials at their atoms. The insulator's edges are medians over 6 cells of the glass alone, which PET-MAD quenched and r²SCAN relaxed. They are from PBE0 with 1/ε∞ of exact exchange, in one snapshot of PET-MAD's zero-point and 300 K vibrations. The sheet is cut from the 2H crystal, as r²SCAN+rVV10 relaxes that. Its edges are the free sheet's in HSE06, each moved as spin–orbit coupling moves r²SCAN's. The code is our DFT code, but for the crystal, the spin–orbit shifts and the glass's ε∞, which are VASP's.", "check_against_measurements": {"summary": "This method failed its check, against 20 barriers for holes by photoemission on MoS₂ and WS₂ of one or more layers. A change of insulator was 1.31 eV off (root mean square), where 0.5 was allowed and predicting no change gives 1.28. The values were 1.0 eV off, and the worst, one each of TiO₂ and ZnO, 2.5 eV. Three changes of channel on silica were 0.95 eV off, against 0.57. Six conduction edges by internal photoemission were from 0.4 eV too low to 1.4 eV too high. These figures are from before hydrogen was tethered to the anions in the melt. The channel's gap, which the barrier for electrons subtracts, is unchecked, as are the density, the permittivity and the bonds.", "properties": {}}, "caveats": ["The barriers rest on the dipoles of the film's faces, which the potential and the assumed amount of hydrogen set, and the standard errors leave that out. The potential feels no long-range field, and nothing keeps a film unpolarised. So a stack's barriers are for the film's middle, between faces whose own can differ by 2 eV. An insulator that is grown on a sheet may meet it quite differently, and its screening of the sheet's gap isn't included.", "A stack has a gap if r²SCAN gives it over 0.3 eV at its one k-point. The others are averaged in, and the mean is unsound if they are the majority.", "By our own rule, a cell is partly crystallised if its cations' strongest Bragg peak is over half a perfect crystal's. Glassy ones have 0.15 to 0.4 of it, and some lie between.", "The hybrid's gaps of these glasses can miss those of real films by about 2 eV either way. Silica's is 9.9 eV against a measured 8.9 (Afanas'ev and Stesmans, 2000).", "The quick quench leaves defects in some films, such as molecules of water, or silicon with under four anions."], "against_photoemission": "This very pair wasn't compared. In the check's SiO₂ on multilayer WSe₂, the insulator's conduction edge over the channel's valence edge is 0.41 eV below one group's measured value. This design may miss by another amount.", "this_stack": {"electron_barrier_ev": 1.083, "hole_barrier_ev": 4.715, "r2scan_gap_at_one_k_point_ev": 2.185}, "mean_of_all_stacks": {"electron_barrier_ev": 1.395, "hole_barrier_ev": 4.403, "percent_with_a_gap": 100.0}, "partly_crystallised": false, "strongest_bragg_peak_of_the_cations": 0.247, "closest_pair_across_without_hydrogen": {"atoms": "Se–O", "angstrom": 3.0}, "hydrogens_on_no_anion": 0, "oxygens_with_two_or_more_hydrogens": 0, "silicons_with_under_four_anions": 0, "quench_ps": 13.8, "structure_from_learned_potential": {"lattice_angstrom": [[11.424, 0.0, 0.0], [-5.712, 9.894, 0.0], [0.0, 0.0, 25.567]], "sites_fractional": [["W", 0.1514, 0.6529, 0.0724], ["Se", 0.8186, 0.3184, 0.0074], ["Se", 0.8177, 0.3193, 0.1371], ["W", 0.3184, 0.9867, 0.0723], ["Se", 0.9856, 0.6535, 0.007], ["Se", 0.9847, 0.6526, 0.1373], ["W", 0.1503, 0.151, 0.0729], ["Se", 0.818, 0.8201, 0.0083], ["Se", 0.8181, 0.8176, 0.1375], ["W", 0.3176, 0.4859, 0.073], ["Se", 0.9839, 0.1508, 0.0086], ["Se", 0.9846, 0.1523, 0.1382], ["W", 0.4844, 0.8186, 0.0727], ["Se", 0.1515, 0.4855, 0.0077], ["Se", 0.1513, 0.4869, 0.1379], ["W", 0.4843, 0.3183, 0.0723], ["Se", 0.1517, 0.9862, 0.0073], ["Se", 0.1516, 0.9854, 0.1379], ["W", 0.6508, 0.6525, 0.0723], ["Se", 0.3171, 0.3187, 0.0078], ["Se", 0.3167, 0.3176, 0.1374], ["W", 0.8181, 0.9853, 0.0735], ["Se", 0.4839, 0.6517, 0.0077], ["Se", 0.4851, 0.6523, 0.1375], ["W", 0.6506, 0.1524, 0.0724], ["Se", 0.3184, 0.8194, 0.0074], ["Se", 0.318, 0.82, 0.1373], ["W", 0.8192, 0.4865, 0.0718], ["Se", 0.4851, 0.1526, 0.007], ["Se", 0.4848, 0.153, 0.1375], ["W", 0.9857, 0.8198, 0.0725], ["Se", 0.6515, 0.486, 0.0071], ["Se", 0.6523, 0.4859, 0.1361], ["W", 0.9853, 0.3191, 0.0729], ["Se", 0.6522, 0.9852, 0.008], ["Se", 0.6509, 0.9863, 0.1373], ["O", 0.7898, 0.7692, 0.7937], ["O", 0.7718, 0.2374, 0.5748], ["O", 0.252, 0.4486, 0.6568], ["Si", 0.5175, 0.6755, 0.4488], ["O", 0.2333, 0.5444, 0.5628], ["Si", 0.7672, 0.0772, 0.7784], ["O", 0.0724, 0.7534, 0.5671], ["O", 0.9737, 0.4893, 0.3342], ["Si", 0.1632, 0.1656, 0.5211], ["Si", 0.7407, 0.7237, 0.6236], ["Si", 0.9042, 0.8281, 0.8409], ["O", 0.8977, 0.845, 0.6322], ["O", 0.3, 0.7471, 0.4232], ["O", 0.6793, 0.6519, 0.6791], ["Hf", 0.0165, 0.3003, 0.4365], ["Hf", 0.7066, 0.3005, 0.731], ["O", 0.5064, 0.9261, 0.8875], ["O", 0.2986, 0.7441, 0.7301], ["Hf", 0.1434, 0.8043, 0.7717], ["O", 0.1152, 0.3278, 0.3735], ["O", 0.731, 0.4756, 0.7553], ["O", 0.4371, 0.749, 0.6455], ["O", 0.684, 0.8428, 0.2419], ["Si", 0.3378, 0.6076, 0.2916], ["Si", 0.5241, 0.5342, 0.349], ["Si", 0.4471, 0.8676, 0.4002], ["O", 0.3898, 0.7972, 0.5433], ["O", 0.0188, 0.794, 0.8239], ["Si", 0.5742, 0.8604, 0.8511], ["O", 0.8438, 0.0851, 0.6255], ["O", 0.1532, 0.987, 0.4359], ["O", 0.2318, 0.7336, 0.822], ["O", 0.6174, 0.7082, 0.5021], ["Hf", 0.3978, 0.1031, 0.452], ["Si", 0.3245, 0.6951, 0.7882], ["O", 0.0286, 0.7176, 0.7089], ["O", 0.1599, 0.6104, 0.6469], ["O", 0.3648, 0.1595, 0.2675], ["Si", 0.1703, 0.9597, 0.3743], ["O", 0.4851, 0.4512, 0.2337], ["O", 0.5246, 0.1963, 0.7081], ["O", 0.0877, 0.1916, 0.6783], ["Hf", 0.2258, 0.664, 0.4955], ["Hf", 0.4154, 0.3044, 0.5803], ["O", 0.08, 0.6977, 0.4629], ["O", 0.5474, 0.8093, 0.4172], ["Hf", 0.671, 0.6052, 0.7554], ["O", 0.087, 0.2123, 0.4818], ["O", 0.6669, 0.0127, 0.3337], ["O", 0.5618, 0.0215, 0.6227], ["O", 0.8194, 0.2855, 0.6764], ["O", 0.9078, 0.0452, 0.343], ["O", 0.7634, 0.3545, 0.4934], ["O", 0.9768, 0.248, 0.8934], ["O", 0.6293, 0.2612, 0.3259], ["O", 0.3993, 0.3818, 0.3407], ["Hf", 0.768, 0.4488, 0.325], ["Hf", 0.0632, 0.8018, 0.6398], ["O", 0.1129, 0.2121, 0.2791], ["O", 0.8331, 0.7422, 0.8937], ["O", 0.3511, 0.2773, 0.6601], ["O", 0.3806, 0.7257, 0.2504], ["O", 0.4902, 0.0037, 0.4313], ["O", 0.7183, 0.1875, 0.7844], ["O", 0.2559, 0.9876, 0.7469], ["O", 0.1391, 0.9975, 0.6515], ["Hf", 0.6417, 0.9309, 0.6536], ["O", 0.9483, 0.9592, 0.2496], ["O", 0.4523, 0.4935, 0.5799], ["O", 0.1169, 0.8021, 0.3619], ["O", 0.6044, 0.3437, 0.5749], ["O", 0.7932, 0.4878, 0.2486], ["Hf", 0.0457, 0.1814, 0.8397], ["Hf", 0.3272, 0.3079, 0.2721], ["O", 0.3362, 0.0594, 0.3724], ["Si", 0.8604, 0.2407, 0.6234], ["O", 0.7004, 0.9859, 0.7257], ["O", 0.4953, 0.5152, 0.7947], ["O", 0.8052, 0.4828, 0.4046], ["O", 0.8727, 0.7718, 0.4883], ["Si", 0.0152, 0.0555, 0.2995], ["O", 0.5409, 0.1289, 0.5214], ["Si", 0.6711, 0.2699, 0.5426], ["O", 0.0986, 0.496, 0.4503], ["Hf", 0.0704, 0.8479, 0.4989], ["O", 0.3805, 0.611, 0.4841], ["O", 0.0144, 0.352, 0.6091], ["O", 0.4213, 0.8831, 0.3386], ["O", 0.7424, 0.6374, 0.5743], ["O", 0.0617, 0.0092, 0.5409], ["O", 0.2766, 0.5373, 0.7891], ["O", 0.9309, 0.1578, 0.7793], ["O", 0.2235, 0.5911, 0.3346], ["O", 0.5477, 0.2873, 0.4357], ["O", 0.4841, 0.7823, 0.7997], ["O", 0.84, 0.19, 0.4033], ["Hf", 0.4125, 0.977, 0.5682], ["O", 0.1815, 0.232, 0.5798], ["Si", 0.8189, 0.1217, 0.3453], ["Hf", 0.4563, 0.6599, 0.5638], ["O", 0.2846, 0.9473, 0.5081], ["O", 0.2442, 0.3235, 0.8406], ["Si", 0.2395, 0.3147, 0.6837], ["O", 0.3214, 0.212, 0.5078], ["O", 0.9805, 0.9901, 0.8512], ["O", 0.1125, 0.0153, 0.3305], ["O", 0.6642, 0.5493, 0.33], ["O", 0.3725, 0.1101, 0.603], ["O", 0.8821, 0.2368, 0.2996], ["O", 0.5904, 0.746, 0.884], ["Si", 0.2997, 0.7418, 0.6667], ["O", 0.2837, 0.8717, 0.6469], ["O", 0.6693, 0.5163, 0.4834], ["Si", 0.697, 0.4109, 0.4501], ["Hf", 0.1026, 0.6326, 0.3858], ["Hf", 0.0735, 0.3803, 0.3081], ["O", 0.6533, 0.7943, 0.6035], ["O", 0.2535, 0.4582, 0.2644], ["Si", 0.1599, 0.4816, 0.618], ["Si", 0.3306, 0.4301, 0.7952], ["O", 0.5308, 0.5726, 0.4109], ["O", 0.5224, 0.0256, 0.2466], ["Hf", 0.3414, 0.0908, 0.6818], ["Hf", 0.0237, 0.0652, 0.6193], ["Hf", 0.5522, 0.8881, 0.2759], ["O", 0.4805, 0.6371, 0.3193], ["Si", 0.7334, 0.6588, 0.5112], ["O", 0.2803, 0.3359, 0.7439], ["O", 0.7163, 0.9805, 0.8301], ["Hf", 0.4686, 0.0963, 0.3076], ["H", 0.8172, 0.4441, 0.2221], ["H", 0.6587, 0.7486, 0.2421], ["H", 0.573, 0.4593, 0.2377], ["H", 0.8487, 0.9154, 0.2464], ["H", 0.0251, 0.3211, 0.9176], ["H", 0.5661, 0.6657, 0.8636], ["H", 0.4198, 0.8671, 0.9032], ["H", 0.7546, 0.7474, 0.9042]]}, "structure_after_r2scan": {"lattice_angstrom": [[11.424, 0.0, 0.0], [-5.712, 9.894, 0.0], [0.0, 0.0, 25.567]], "sites_fractional": [["W", 0.1217, 0.6108, 0.0735], ["Se", 0.7879, 0.2758, 0.0084], ["Se", 0.7875, 0.277, 0.1394], ["W", 0.288, 0.9443, 0.0738], ["Se", 0.9553, 0.6112, 0.008], ["Se", 0.9559, 0.61, 0.1386], ["W", 0.1198, 0.1092, 0.0753], ["Se", 0.787, 0.7773, 0.0104], ["Se", 0.7883, 0.7751, 0.1397], ["W", 0.2881, 0.444, 0.0751], ["Se", 0.9539, 0.1082, 0.0096], ["Se", 0.9539, 0.1109, 0.1407], ["W", 0.4541, 0.7763, 0.0742], ["Se", 0.1217, 0.4427, 0.0091], ["Se", 0.1199, 0.444, 0.1396], ["W", 0.4544, 0.2763, 0.0742], ["Se", 0.1207, 0.9445, 0.0089], ["Se", 0.1216, 0.9426, 0.14], ["W", 0.6198, 0.6091, 0.0745], ["Se", 0.2864, 0.2763, 0.0098], ["Se", 0.2877, 0.2763, 0.1404], ["W", 0.788, 0.9438, 0.0754], ["Se", 0.4533, 0.6091, 0.0091], ["Se", 0.4549, 0.6112, 0.1402], ["W", 0.6205, 0.1105, 0.0741], ["Se", 0.2891, 0.7779, 0.0083], ["Se", 0.2874, 0.7775, 0.1392], ["W", 0.789, 0.4435, 0.0731], ["Se", 0.4546, 0.1107, 0.0084], ["Se", 0.4541, 0.11, 0.1395], ["W", 0.9554, 0.777, 0.0741], ["Se", 0.6207, 0.4433, 0.0085], ["Se", 0.6231, 0.4426, 0.1382], ["W", 0.9539, 0.2758, 0.0743], ["Se", 0.6223, 0.9436, 0.0095], ["Se", 0.6199, 0.944, 0.1394], ["O", 0.7924, 0.7789, 0.793], ["O", 0.7807, 0.2566, 0.5784], ["O", 0.259, 0.4602, 0.6592], ["Si", 0.5115, 0.6713, 0.4485], ["O", 0.2413, 0.5592, 0.5644], ["Si", 0.7686, 0.0912, 0.7767], ["O", 0.1156, 0.7781, 0.5626], ["O", 0.9783, 0.4955, 0.3266], ["Si", 0.1832, 0.1881, 0.5199], ["Si", 0.7493, 0.7373, 0.6212], ["Si", 0.9128, 0.8451, 0.8381], ["O", 0.91, 0.8539, 0.6267], ["O", 0.3014, 0.7624, 0.4248], ["O", 0.6904, 0.671, 0.6777], ["Hf", 0.024, 0.3108, 0.4364], ["Hf", 0.7159, 0.316, 0.73], ["O", 0.511, 0.9473, 0.8834], ["O", 0.3238, 0.7719, 0.7289], ["Hf", 0.1569, 0.822, 0.7692], ["O", 0.1168, 0.3379, 0.3727], ["O", 0.7388, 0.4926, 0.7523], ["O", 0.4482, 0.7625, 0.6432], ["O", 0.689, 0.8362, 0.2451], ["Si", 0.342, 0.6093, 0.2949], ["Si", 0.5148, 0.5193, 0.3532], ["Si", 0.4512, 0.8727, 0.4], ["O", 0.3932, 0.8118, 0.5418], ["O", 0.0269, 0.8129, 0.8175], ["Si", 0.582, 0.8755, 0.853], ["O", 0.8541, 0.0994, 0.6234], ["O", 0.1258, 0.9819, 0.4293], ["O", 0.2337, 0.739, 0.8184], ["O", 0.6185, 0.7103, 0.5003], ["Hf", 0.4345, 0.1278, 0.4485], ["Si", 0.3334, 0.7066, 0.7863], ["O", 0.0493, 0.7376, 0.7047], ["O", 0.1729, 0.6271, 0.6488], ["O", 0.3731, 0.1653, 0.2651], ["Si", 0.174, 0.964, 0.3719], ["O", 0.491, 0.4588, 0.2373], ["O", 0.5407, 0.2139, 0.7006], ["O", 0.0917, 0.1993, 0.6746], ["Hf", 0.2225, 0.6761, 0.4962], ["Hf", 0.4257, 0.3227, 0.5802], ["O", 0.0783, 0.709, 0.4619], ["O", 0.5429, 0.8029, 0.4154], ["Hf", 0.6737, 0.6177, 0.7536], ["O", 0.1029, 0.2317, 0.4818], ["O", 0.679, 0.9983, 0.3382], ["O", 0.5681, 0.0324, 0.6177], ["O", 0.8336, 0.2964, 0.6791], ["O", 0.9263, 0.0506, 0.3462], ["O", 0.7876, 0.3754, 0.4954], ["O", 0.9639, 0.2457, 0.8928], ["O", 0.6327, 0.2582, 0.3284], ["O", 0.392, 0.3681, 0.3412], ["Hf", 0.7695, 0.4468, 0.3253], ["Hf", 0.0781, 0.815, 0.6349], ["O", 0.1138, 0.2155, 0.2772], ["O", 0.8541, 0.7639, 0.8924], ["O", 0.3591, 0.291, 0.661], ["O", 0.3911, 0.7311, 0.2551], ["O", 0.5109, 0.0145, 0.4304], ["O", 0.7151, 0.198, 0.7837], ["O", 0.2733, 0.0067, 0.7456], ["O", 0.1495, 0.009, 0.6487], ["Hf", 0.6518, 0.9478, 0.6501], ["O", 0.9494, 0.9569, 0.2509], ["O", 0.4589, 0.5105, 0.5822], ["O", 0.1243, 0.8067, 0.3594], ["O", 0.6141, 0.3615, 0.5713], ["O", 0.7805, 0.494, 0.2514], ["Hf", 0.0466, 0.1987, 0.8386], ["Hf", 0.3284, 0.3089, 0.2696], ["O", 0.3414, 0.0642, 0.3756], ["Si", 0.8725, 0.2551, 0.6248], ["O", 0.7034, 0.0013, 0.7231], ["O", 0.4934, 0.517, 0.7885], ["O", 0.8467, 0.5002, 0.4037], ["O", 0.8852, 0.8032, 0.497], ["Si", 0.023, 0.0588, 0.2984], ["O", 0.5588, 0.1455, 0.52], ["Si", 0.6854, 0.2876, 0.5424], ["O", 0.1016, 0.5071, 0.4502], ["Hf", 0.0827, 0.8696, 0.4939], ["O", 0.3793, 0.6197, 0.4857], ["O", 0.0247, 0.3691, 0.6098], ["O", 0.4295, 0.8943, 0.3387], ["O", 0.7431, 0.6424, 0.5736], ["O", 0.0849, 0.0307, 0.5395], ["O", 0.2813, 0.5485, 0.7799], ["O", 0.9326, 0.1764, 0.7776], ["O", 0.2263, 0.5949, 0.337], ["O", 0.5852, 0.3127, 0.4334], ["O", 0.4883, 0.7811, 0.8046], ["O", 0.8465, 0.1886, 0.4064], ["Hf", 0.416, 0.9916, 0.5641], ["O", 0.1964, 0.25, 0.5793], ["Si", 0.8279, 0.1169, 0.3489], ["Hf", 0.4617, 0.6747, 0.5625], ["O", 0.3008, 0.9789, 0.5006], ["O", 0.2439, 0.3454, 0.841], ["Si", 0.2422, 0.3219, 0.6836], ["O", 0.3415, 0.2383, 0.5062], ["O", 0.9873, 0.0075, 0.8455], ["O", 0.1322, 0.0255, 0.3243], ["O", 0.6598, 0.5365, 0.3402], ["O", 0.3805, 0.1263, 0.6003], ["O", 0.8831, 0.232, 0.3033], ["O", 0.6137, 0.7801, 0.8912], ["Si", 0.3147, 0.7607, 0.6658], ["O", 0.2993, 0.8902, 0.6455], ["O", 0.7075, 0.5475, 0.477], ["Si", 0.7337, 0.436, 0.449], ["Hf", 0.0961, 0.6323, 0.3844], ["Hf", 0.0732, 0.3827, 0.3056], ["O", 0.6658, 0.8113, 0.6005], ["O", 0.2579, 0.4625, 0.2658], ["Si", 0.1707, 0.497, 0.6198], ["Si", 0.3293, 0.4382, 0.7922], ["O", 0.5107, 0.5538, 0.4153], ["O", 0.5419, 0.0365, 0.2489], ["Hf", 0.3527, 0.1051, 0.6799], ["Hf", 0.0346, 0.0754, 0.6157], ["Hf", 0.5643, 0.8932, 0.2772], ["O", 0.4787, 0.627, 0.3237], ["Si", 0.7446, 0.6766, 0.511], ["O", 0.2674, 0.3289, 0.7452], ["O", 0.7195, 0.9918, 0.8272], ["Hf", 0.4711, 0.0989, 0.3059], ["H", 0.8405, 0.5036, 0.2232], ["H", 0.6611, 0.7412, 0.244], ["H", 0.5782, 0.4638, 0.2371], ["H", 0.8491, 0.9093, 0.2479], ["H", 0.9865, 0.3135, 0.9192], ["H", 0.562, 0.6841, 0.8851], ["H", 0.4326, 0.8956, 0.9049], ["H", 0.7863, 0.7785, 0.9088]]}, "definitions": "The barrier for holes is the channel's valence edge less the insulator's, and that for electrons is the insulator's conduction edge less the channel's. By our own rule, the glass's valence edge passes over one filled level for every 20 anions, which in oxides usually puts it 0.2 to 0.7 eV under the highest, and with nitrogen can put it further. Its conduction edge passes over up to as many empty levels that are spread over fewer than ten atoms.", "run_times": ["r²SCAN and HSE06 on the channel in our DFT code, 2 runs (3 to 12 atoms): 24 to 45 s each on 16 vCPUs (AMD EPYC, Intel Xeon).", "melt, quench and vibrations of the glass with PET-MAD, 6 runs (108 atoms): 848 to 2,033 s each on 4 vCPUs (AMD EPYC, Intel Xeon).", "r²SCAN relaxation of the glass in our DFT code, 6 runs (108 atoms): 125 to 521 s each on 16 vCPUs (AMD EPYC, Intel Xeon).", "levels of the glass in our DFT code, once with HSE06 and twice with dielectric-dependent PBE0, 6 runs (108 atoms): 339 to 556 s each on 16 vCPUs (AMD EPYC).", "melt and quench of the film with PET-MAD, 16 runs (138 atoms): 853 to 2,186 s each on 4 vCPUs (AMD EPYC, Intel Xeon).", "relaxation of the sheet on the film with PET-MAD and D3, 16 runs (174 atoms): 344 to 822 s each on 4 vCPUs (AMD EPYC).", "r²SCAN+rVV10 relaxation of the stack in our DFT code, 16 runs (174 atoms): 112 to 174 s each on 16 vCPUs (AMD EPYC)."]}